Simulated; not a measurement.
{"formula": "Ba2AgBi", "space_group": "Fm-3m", "property": "Seebeck coefficient against doping and temperature", "of": {"carriers": "electrons"}, "method": {"name": "Boltzmann equation at a constant relaxation time, on HSE06's bands with spin–orbit coupling, as our own script fitted them to its levels and r²SCAN's", "program": "The DFT code and BoltzTraP2 26.3.1", "known_error": "In our tests on 16 doped crystals with gaps under 1 eV in r²SCAN, it missed 66 measured coefficients by 20 μV/K in the median, and nine in ten by under 70."}, "notes": ["BoltzTraP2 interpolated the bands from 274 k-points that symmetry leaves distinct, and misses further points near the edges by about 1 meV.", "The undoped values hang on the gap, and the coefficient above all on the assumption that electrons and holes have the same relaxation time.", "Each mass is that of one parabolic band with as many electrons and the same conductivity or Seebeck coefficient. Those are of the electrons alone, and count the undoped crystal's own among them.", "While one sign of carrier conducts, the coefficient depends on how the relaxation time changes with energy, and not on its length. The second set of values has scattering in proportion to the density of states, which in doped crystals missed measurements by more, nearly always falling short, and sometimes had the wrong sign.", "The highest power factor is sought among the dopings of 10¹⁷ to 10²¹ per cm³ that give the coefficient the carriers' own sign, and leave the Fermi level within 0.5 eV of the gap.", "Doping only moves the Fermi level in the static crystal's bands, which is crude at 10²¹ per cm³. Phonon drag and polarons are left out, and whether the crystal can be so doped or so heated isn't calculated."], "caution": "The crystal's structure or ground state is in some doubt; see the notes after the results.", "structure": {"cell": {"a": 8.346}, "sites": [["Ba", "8c", 0.25, 0.25, 0.25], ["Ag", "4a", 0, 0, 0], ["Bi", "4b", 0.5, 0.5, 0.5]], "relaxed_in": "r²SCAN+rVV10", "starting_structure": "a calculated one from the Alexandria database"}, "values": {"net_doping_per_cm3": [1e+18, 1e+19, 1e+20, 1e+21], "seebeck_coefficient_microvolt_per_K": {"300 K": [-398, -268, -104, -24], "600 K": [-58, -196, -170, -44], "900 K": [-25, -64, -182, -70]}, "seebeck_coefficient_with_scattering_by_density_of_states_microvolt_per_K": {"300 K": [-360, -217, -66, 2], "600 K": [-78, -174, -119, 3], "900 K": [-52, -76, -132, -6]}, "conductivity_over_relaxation_time_1e18_per_ohm_m_s": {"300 K": [0.22, 1.9, 18, 110], "600 K": [2.2, 2.8, 16, 100], "900 K": [7.5, 7.7, 16, 92]}, "undoped_seebeck_coefficient_microvolt_per_K": {"300 K": -49, "600 K": -37, "900 K": -21}, "undoped_seebeck_coefficient_with_scattering_by_density_of_states_microvolt_per_K": {"300 K": -101, "600 K": -62, "900 K": -49}, "undoped_conductivity_over_relaxation_time_1e18_per_ohm_m_s": {"300 K": 0.096, "600 K": 2.1, "900 K": 7.5}, "undoped_carriers_of_each_sign_per_cm3": {"300 K": 2.7e+17, "600 K": 6.9e+18, "900 K": 2.8e+19}, "fermi_level_above_the_conduction_band_bottom_eV": {"300 K": [-0.07, -0.01, 0.09, 0.35], "600 K": [-0.1, -0.07, 0.06, 0.34], "900 K": [-0.1, -0.09, 0.02, 0.31]}, "conductivity_mass_in_electron_masses": {"300 K": [0.14, 0.15, 0.16, 0.25], "600 K": [0.16, 0.16, 0.17, 0.27], "900 K": [0.19, 0.19, 0.2, 0.31]}, "seebeck_mass_in_electron_masses": {"300 K": [0.79, 0.79, 0.81, 0.78], "600 K": [0.81, 0.81, 0.81, 0.74], "900 K": [0.82, 0.82, 0.82, 0.8]}, "highest_power_factor_over_relaxation_time_1e10_W_per_m_K2_s": {"300 K": 20, "600 K": 49, "900 K": 71}, "doping_at_that_power_factor_per_cm3": {"300 K": 5e+19, "600 K": 1e+20, "900 K": 3e+20}, "seebeck_coefficient_at_that_power_factor_microvolt_per_K": {"300 K": -141, "600 K": -145, "900 K": -140}, "gap_of_these_bands_eV": 0.23}, "ground_state": {"method": "r²SCAN+rVV10", "program": "dft", "energy_above_hull_meV_per_atom": 48, "magnetic_order": "none"}, "notes_on_the_results": {"notes": ["The bands are r²SCAN's, corrected by a fit to HSE06's own levels at 45 k-points. Near the edges the fit misses a point that is left out of it by about 2 meV, on average.", "The bands have a gap of 0.23 eV, against a gap of 0.23 eV in r²SCAN with spin–orbit coupling.", "Within 0.3 eV of their bottom, the conduction bands have minima at a point near k = (0.43, 0, 0) (6 valleys). Here k is in the reciprocal axes of the conventional cell. Valleys with a barrier of under 15 meV between them count as one.", "The undoped crystal's own electrons and holes change the coefficient by 10 μV/K or more up to 10¹⁸ per cm³ at 300 K, up to 10¹⁹ at 600 K and up to 10²⁰ at 900 K, and the second set's often at heavier doping and lower temperature too. Those values hang on the gap, and on giving electrons and holes the same relaxation time.", "The remaining notes are on the crystal's structure and ground state.", "In r²SCAN+rVV10, a gap as narrow as this crystal's is often half the real one, or less."]}, "run_times": {"this_property": ["r²SCAN single point, 2 runs (4 atoms): 5 s (4×4×4 k-mesh) and 7 s (7×7×7 k-mesh) on 4 vCPUs (AMD EPYC).", "r²SCAN single point with band energies, 3 runs (4 atoms, 6×6×6 k-mesh): from 6 s (bands at 20 k-points) to 9 s (bands at 49 k-points) on 4 vCPUs (AMD EPYC), summing to 21 s.", "r²SCAN+SOC single point with band energies, 2 runs (4 atoms, 5×5×5 k-mesh): 12 s (bands at 8 k-points) and 17 s (bands at 20 k-points) on 4 vCPUs (Intel Xeon).", "r²SCAN+SOC single point with band energies, 3 runs (4 atoms, 5×5×5 k-mesh): from 15 s (bands at 63 k-points) to 19 s (bands at 123 k-points) on 16 vCPUs (Intel Xeon), summing to 49 s.", "Gaussian-process model of a hybrid's correction to the bands, 3 runs: 2 s each on 4 vCPUs (AMD EPYC), summing to 6 s.", "HSE06+SOC single point with band energies, 2 runs (4 atoms, 4×4×4 k-mesh, light settings): 66 s (bands at 21 k-points) and 80 s (bands at 16 k-points) on 16 vCPUs (Intel Xeon).", "BoltzTraP2, band interpolation and Boltzmann transport (4 atoms, 4 bands, 274 irreducible k-points): 8 s on 4 vCPUs (AMD EPYC).", "BoltzTraP2, band interpolation and search for valleys (4 atoms, 4 bands, 274 irreducible k-points): 8 s on 4 vCPUs (AMD EPYC).", "Together these used 58 vCPU-minutes."]}}